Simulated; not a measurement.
{"property": "binding energies and charge levels of a defect pair", "host": "wurtzite GaN", "formula": "GaN", "space_group": "P6_3mc", "defect": "Ca on a site of Ga next to an interstitial H", "symbol": "Ca_Ga–H_i", "method": "The defects' values and the gaps are calculated by DFT, and not measured. The main ones are the hybrid HSE06's, with r²SCAN's beside them where those were obtained. The program is the DFT code, a plane-wave PAW code, at 420 eV, with one mean-value k-point in each supercell. In every functional the cell is held at r²SCAN's lattice, and the host's sites and the distances between them are r²SCAN's. At each charge r²SCAN relaxed many starts in the small cell (sites, bonds made or broken, spins and random moves), and the best of those in the main cell. HSE06 then relaxed the best few at the charges that might be stable, with further starts where a carrier might settle on one atom. Charged cells have Kumagai and Oba's correction (Phys. Rev. B 89, 195205), by our own code, with the static permittivity. Band edges are the perfect crystal's in the same functional, a hybrid's from a coarse mesh plus r²SCAN's change to a fine one, and they aren't shifted to the measured gap. As a check of the size, r²SCAN's lowest structures were relaxed again in the large cell. There is no spin–orbit coupling, dispersion term or vibrational energy. Each run's spin is collinear and fixed. Open shells with no net spin were tried only on dangling bonds in a covalent crystal, or where some moments had turned over by themselves. Holes on separate anions were mostly tried only with parallel spins, so their net spin is undecided.", "known_error": "Against 60 measured levels of pairs, most of them in Si and none a deep one in an oxide, this method's HSE06 missed by 0.09 eV on average and by at most 0.42, so close levels or spins may be in the wrong order, and 14 of the 60 came out metastable or at or beyond a band's edge. Against 18 measured binding energies HSE06 missed by 0.21 eV on average and by at most 0.74, nearly always binding too strongly. Other functionals' values weren't checked against measurements. Levels in wide-gap oxides and nitrides are probably less sure, since they move with the share of exact exchange. The large cell moved about 95% of r²SCAN's levels and bindings by 0.09 eV or less, though it tends to move a layered host's further. Searching 61 defects again, with three times the random moves, found a lower state in HSE06 for 5 of them, by 0.2 to 0.5 eV, and at 7 of 183 stable charges.", "definitions": "The two parts are nearest neighbours of their kinds of site, and an interstitial lies beside its partner or on an atom beside it. A binding energy is the separate parts' energy less the pair's, so it's positive where they attract. At a fixed charge the parts share it in the cheapest way that their counted states allow, which may leave a hole (h⁺) or an electron (e⁻) to the crystal. At a given Fermi level each has its own stable charge, and electrons come and go at that level. A neutral defect is the lowest of its neutral state and its charged ones with their carriers given to the crystal, at the band's edge or self-trapped. Each charge has the lowest sites, shape and spin that were found for it, so a level may join states on unlike sites. Levels are thermodynamic. Stable charges, structures and unlabelled values are HSE06's. A level at or just beyond an edge is of a localised state, and may lie inside the real gap, above all where HSE06's is too narrow. Another functional's values are for the same charges, from its own valence band, and may lie outside its own gap. They're left out where no such state was obtained in it, or its lowest isn't counted. A state isn't counted if a carrier has over 30% of its weight spread on the far half of the atoms, so shallow, hydrogen-like levels are missing, and such a donor or acceptor shows as charged across the gap. Nor is one in which the host breaks down at an extreme charge, by joining its anions with more holes than the parts bring or by further atoms leaving their sites, though most that have a milder charge's shape do count, as do most pairs with v_O at +2. Such states weren't searched in full. A state's energy is its cell's less the perfect cell's, with its electrons exchanged at the valence band's top and no reservoir for its atoms. Its nearest atoms are in Å from its middle. An atom's moment is the spin in its share of the cell, which can be a neighbour's dangling bond's. A small v is a vacancy.", "notes_with_values_in_HSE06_unless_they_name_another_method": [], "band_gap_eV": {"HSE06": 3.2, "r2SCAN": 2.35}, "binding_energies": {"at_fixed_charge": [{"reaction": "Ca_Ga(0) + H_i(+1) → Ca_Ga–H_i(+1)", "binding_eV": {"HSE06": 1.13}}, {"reaction": "Ca_Ga(-1) + H_i(+1) → Ca_Ga–H_i(0)", "binding_eV": {"HSE06": 1.58, "r2SCAN": 1.58, "r2SCAN_in_the_large_cell": 1.58}}], "by_fermi_level_in_HSE06": [{"fermi_level": "the valence band's top", "reaction": "Ca_Ga(+1) + H_i(+1) + e⁻ → Ca_Ga–H_i(+1)", "binding_eV": {"HSE06": 1.1}}, {"fermi_level": "mid-gap", "reaction": "Ca_Ga(-1) + H_i(+1) → Ca_Ga–H_i(0)", "binding_eV": {"HSE06": 1.58}}, {"fermi_level": "the conduction band's bottom", "reaction": "Ca_Ga(-1) + H_i(-1) → Ca_Ga–H_i(0) + 2 e⁻", "binding_eV": {"HSE06": 0.85}}], "between_neutral_defects_in_HSE06": {"binding_eV": {"HSE06": 4.29}, "with_their_carriers_in_the_crystal": ["H_i(+1)"]}}, "stable_charges_in_HSE06": [1, 0], "charge_transition_levels": [{"transition": "(+1/0)", "above_valence_band_eV": {"HSE06": 0.04}, "below_conduction_band_in_HSE06_eV": 3.16}], "parts_alone": {"Ca_Ga": {"stable_charges_in_HSE06": [1, 0, -1], "charge_transition_levels": [{"transition": "(+1/0)", "above_valence_band_eV": {"HSE06": 0.03}, "below_conduction_band_in_HSE06_eV": 3.17}, {"transition": "(0/-1)", "above_valence_band_eV": {"HSE06": 0.49, "r2SCAN": 0.16, "r2SCAN_in_the_large_cell": 0.16}, "below_conduction_band_in_HSE06_eV": 2.71}]}, "H_i": {"stable_charges_in_HSE06": [1, -1], "charge_transition_levels": [{"transition": "(+1/-1)", "above_valence_band_eV": {"HSE06": 2.83, "r2SCAN": 2.22, "r2SCAN_in_the_large_cell": 2.22}, "below_conduction_band_in_HSE06_eV": 0.37}], "levels_of_metastable_charges_between": [{"transition": "(0/-1)", "above_valence_band_eV": {"HSE06": 2.01, "r2SCAN": 1.48}, "below_conduction_band_in_HSE06_eV": 1.18}]}}, "states": [{"method": "HSE06", "charge": 1, "stable_for_fermi_levels_eV": [0.0, 0.04], "net_spin_μB": 1, "structure": "One Ca lies on a 4-fold site of Ga, with 4 N at 2.20 to 2.28 Å. One H lies between the sites, with 1 N at 1.02 Å. Those two atoms are 3.28 Å apart. Its largest moments, in μB, are 0.75 on N.", "energy_eV": {"HSE06": 1950.746}, "of_which_Kumagai_Oba_correction_eV": 0.205, "nearest_atoms": ["Ca -1.38 0.76 0.48", "H 1.38 -0.76 -0.48", "N 0.54 -0.28 -0.16", "Ga 1.88 0.94 0.70", "Ga 0.17 -2.05 0.70", "Ga 0.18 -0.07 -2.13", "N 3.39 -0.05 0.00", "N 1.77 -2.85 0.00", "N -1.43 2.89 -0.06", "N -1.43 0.85 2.71", "N -3.34 -0.24 -0.12", "Ga 3.36 -1.91 0.64", "Ga 3.37 -0.05 -1.97", "Ga 1.76 -2.84 -1.97"]}, {"method": "HSE06", "charge": 0, "stable_for_fermi_levels_eV": [0.04, 3.2], "net_spin_μB": 0, "structure": "One Ca lies on a 4-fold site of Ga, with 4 N at 2.21 to 2.28 Å. One H lies between the sites, with 1 N at 1.02 Å. Those two atoms are 3.29 Å apart.", "energy_eV": {"HSE06": 1950.782}, "of_which_Kumagai_Oba_correction_eV": 0, "nearest_atoms": ["Ca -1.36 0.78 0.51", "H 1.36 -0.78 -0.51", "N 0.52 -0.30 -0.19", "Ga 0.12 -2.06 0.67", "Ga 1.84 0.93 0.68", "Ga 0.13 -0.07 -2.15", "N 1.73 -2.87 -0.02", "N 3.36 -0.07 -0.02", "N -3.26 -0.18 -0.09", "N -1.47 2.91 -0.09", "N -1.47 0.85 2.75", "Ga 3.33 -1.92 0.63", "Ga 1.71 -2.85 -1.99", "Ga 3.33 -0.06 -1.99", "N 0.12 -1.93 -2.64"]}, {"method": "HSE06", "charge": -2, "stable_for_fermi_levels_eV": null, "net_spin_μB": 0, "structure": "One Ca lies on a 4-fold site of Ga, with 1 H at 2.00 Å and 4 N at 2.25 to 2.28 Å. One H lies between the sites, with 2 Ga at 1.80 to 1.81 Å and 1 Ca at 2.00 Å. Those two atoms are 2.00 Å apart.", "energy_eV": {"HSE06": 1958.127}, "of_which_Kumagai_Oba_correction_eV": 0.579}], "search": {"charges_tried": [-2, -1, 0, 1, 2], "r2SCAN_relaxations_in_the_small_cell": 303, "r2SCAN_relaxations_in_the_main_cell": 22, "HSE06_relaxations": 7}, "host_crystal": {"lattice": "relaxed in r²SCAN", "primitive_cell_Å": ["3.1830 0.0000 0.0000", "-1.5915 2.7566 0.0000", "0.0000 0.0000 5.1833"], "atoms_Å": ["Ga 0.0000 1.8377 0.0001", "Ga 1.5915 0.9189 2.5917", "N 0.0000 1.8377 1.9530", "N 1.5915 0.9189 4.5447"], "static_permittivity_in_r2SCAN_xx_yy_zz": [9.6, 9.6, 10.6], "supercells": {"small": {"atoms": 72, "nearest_image_Å": 9.9}, "main": {"atoms": 156, "nearest_image_Å": 12.6, "matrix": [[3, -1, 1], [-2, -3, 2], [1, -2, -2]], "k_point": [0.23, 0.27, 0.25]}, "large": {"atoms": 312, "nearest_image_Å": 16.4}}}, "run_times": ["search of many r²SCAN relaxations, four at a time, in the small cell, 9 runs (72 to 73 atoms): 673 to 1,348 s each on 16 vCPUs (AMD EPYC).", "r²SCAN relaxation, in the main cell, 23 runs: 49 to 202 s each on 8 vCPUs (AMD EPYC, Intel Xeon).", "HSE06 band edges, in the primitive cell (4 atoms): 11 s on 32 vCPUs (AMD EPYC).", "r²SCAN band edges, in the primitive cell, 2 runs (4 atoms): 6 to 9 s each on 32 vCPUs (AMD EPYC).", "HSE06 relaxation, in the main cell, 8 runs: 6 to 17 s each on one H100.", "r²SCAN relaxation, in the large cell: 58 s on 32 vCPUs (AMD EPYC).", "r²SCAN relaxation, in the large cell, 2 runs: 5 to 9 s each on one H100."]}